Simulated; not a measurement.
{"formula": "CuZn3InS5", "space_group": "P1", "property": "point defect", "of": {"defect": "N on S's site", "site": ["S", "1a", 0.3657, 0.4143, 0.7971]}, "method": {"name": "HSE06 supercell at one k-point, with the atoms held where r²SCAN left them after a search in PBEsol, and corrected for its size", "program": "VASP 6.6.1, with our DFT code for the band gap and the permittivities, and pydefect 0.10.1 for the correction", "known_error": "Only two deep acceptors' levels were checked, which were 0.06 and 0.13 eV deeper than measured; it binds localised holes less deeply than our study in r²SCAN, by up to 2 eV in the widest gaps."}, "notes": ["Only the nearest neighbours are listed, so longer bonds may be left out.", "The remaining notes are on the crystal's structure and ground state.", "r²SCAN puts Cu's and Ag's filled d levels too high, so such a compound's gap is typically 0.6 to 1.1 eV too narrow, and can close."], "caution": "Some of these results are doubtful; see the notes after them.", "values": {"host_band_gap_eV": 2.18, "stable_charges": [0, -1], "further_charges_may_be_stable": true, "transition_levels": [{"charges": "0/-1", "above_valence_band_eV": null, "below_conduction_band_eV": null}]}, "structure": {"cell": {"a": 6.321, "b": 6.658, "c": 10.172, "alpha": 109.11, "beta": 90.02, "gamma": 89.97}, "sites": [["Cu", "1a", 0, 0, 0], ["Cu", "1a", 0.4993, 0.8712, 0.3973], ["Zn", "1a", 0.0033, 0.2028, 0.4015], ["Zn", "1a", 0.4972, 0.265, 0.2067], ["Zn", "1a", 0.496, 0.4629, 0.5892], ["Zn", "1a", 0.4987, 0.6697, 0.0017], ["Zn", "1a", 0.9903, 0.4022, 0.7944], ["Zn", "1a", 0.9972, 0.7995, 0.598], ["In", "1a", 0.499, 0.0616, 0.7994], ["In", "1a", 0.9978, 0.5984, 0.1997], ["S", "1a", 0.3627, 0.9988, 0.0099], ["S", "1a", 0.3657, 0.4143, 0.7971], ["S", "1a", 0.3674, 0.7907, 0.5868], ["S", "1a", 0.3694, 0.1957, 0.3999], ["S", "1a", 0.3907, 0.6001, 0.2006], ["S", "1a", 0.8624, 0.88, 0.4077], ["S", "1a", 0.8675, 0.2478, 0.1984], ["S", "1a", 0.8677, 0.6714, 0.9895], ["S", "1a", 0.8672, 0.4698, 0.5974], ["S", "1a", 0.8913, 0.0678, 0.8014]], "relaxed_in": "r²SCAN", "starting_structure": "a calculated one from the Materials Project"}, "ground_state": {"method": "r²SCAN", "program": "our DFT code", "energy_above_hull_meV_per_atom": 11, "magnetic_order": "none"}, "notes_on_the_results": {"notes": ["Charges from +1 to −1 were calculated, in a supercell of 80 atoms whose images lie 12.0 Å apart. There, at one mean-value k-point, away from Γ, VASP relaxed twelve defect structures with PBEsol, and then, with r²SCAN, the best at each charge that the defect held. A relaxation stops, often at its first step in the second functional, once it is predicted to gain under 4 meV more in the first or 8 meV in the second, and that gain is counted. One that runs out of steps may have up to 50 meV left. The size correction (after Kumagai and Oba) uses a static permittivity of 8.9 to 9.6 by axis. Of three sites it is on the one that is lowest at a charge of −1, by 0.33 and 0.69 eV in PBEsol. Its other charges were started only there, and on another site its levels may differ. Of the ten sites that S has, only three were calculated.", "VASP then ran HSE06 on two of the defect's structures and on the perfect cell, with the atoms held. Those are the states that were stable in r²SCAN or might become so, and the hybrid hasn't tested any other charge. The valence-band top is the perfect cell's highest level, moved by r²SCAN's step from its k-point to the true top, and the gap of 2.2 eV is HSE06's by our DFT code.", "As the Fermi level rises through the gap, the defect's charge goes from 0 to −1. (0/−1) isn't settled: at a charge of 0, the study in r²SCAN, with self-interaction taken out, traps its hole, and the hybrid binds it less than that study does, and by under 0.6 eV if at all, on a structure from that study. It isn't known whether the defect can turn positive.", "Counting from the valence-band top, the study from r²SCAN's energies, in the same gap, has (0/−1) at 0.33 eV. That study's energy at a charge of 0 isn't plain r²SCAN's, whose self-interaction tends to spread a carrier. The trapped hole's energy is taken from its orbital, as calculated in the same structure without that carrier.", "At a charge of −1, it has 3 Zn at 1.99 Å and 1 In at 2.14 Å, where S had 3 Zn at 2.38 Å and 1 In at 2.50 Å.", "With self-interaction taken out, the study in r²SCAN traps a hole 0.33 eV from the valence-band top, at a charge of 0. Methods can differ by half an eV or more on such a carrier, even on one structure.", "These further numbers aren't settled. A state at a charge of 0 isn't counted, since a carrier is bound less than in r²SCAN with its self-interaction taken out. If it is counted, then by HSE06's own states, at 0 and −1, (0/−1) lies 0.19 eV above the valence-band top.", "No starting structure put a second hole into the first one's distortion, so a state with two may lie lower than any here, which would deepen its level or add one."]}, "run_times": {"this_property": ["Our DFT code, r²SCAN single point (20 atoms, 24 k-points): 15 s on 4 vCPUs (AMD EPYC 9R45).", "Our DFT code, HSE06 single point (20 atoms, 36 k-points): 3.3 min on 32 vCPUs (AMD EPYC).", "Our DFT code, r²SCAN single point with band energies (20 atoms, 75 k-points, bands at 4 k-points): 21 s on 16 vCPUs (AMD EPYC).", "Our DFT code, r²SCAN DFPT Γ-point phonons, permittivity and Born charges with their ground state (20 atoms, 60 k-points, further k-points of its own for the field's response): 7.4 min on 16 vCPUs (AMD EPYC).", "pydefect, finite-size charge corrections, 15 runs: 1 to 3 s each on 4 vCPUs, summing to 33 s.", "Its runs, timed or not, include those on the perfect crystal, and the semilocal search for the defect's structures."]}}